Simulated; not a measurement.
{"formula": "Zr2CS", "space_group": "P6_3/mmc", "property": "core-level binding energy in X-ray photoemission", "of": {"line": "C 1s"}, "method": {"name": "HSE06 without the valence electrons' spin–orbit coupling, with a core electron lifted to the Fermi level on one atom in a supercell of 72 atoms, and the valence electrons relaxed (ΔSCF)", "program": "dft", "known_error": "In our tests without moments, this calculation in HSE06 missed 25 measured lines of B to Ti by 0.45 eV on average, mostly on the low side."}, "notes": ["The energies are the calculation's own, with no measured line to set their scale. In the supercell, the DFT code's search for a lower state of the electrons was off. Satellites, vibrations and surfaces are left out."], "structure": {"cell": {"a": 3.427, "c": 12.2}, "sites": [["Zr", "4f", "1/3", "2/3", 0.6003], ["C", "2a", 0, 0, 0], ["S", "2c", "1/3", "2/3", 0.25]], "relaxed_in": "r²SCAN", "starting_structure": "a measured one from the Crystallography Open Database"}, "values": {"binding_energy_from_the_fermi_level_eV": 282.25, "counted_from": "the Fermi level"}, "ground_state": {"method": "r²SCAN", "program": "dft", "energy_above_hull_meV_per_atom": 0, "magnetic_order": "none"}, "notes_on_the_results": {"notes": ["The same calculation in plain r²SCAN gives 282.48 eV. Part of that difference is the core's own, and alike in all of the element's crystals.", "The energies include +0.12 eV, by which a finer search of the k-points moves their zero in the ground state's own functional."]}, "run_times": {"this_property": ["HSE06 single point (8 atoms, 243 k-points): 18 s on 16 vCPUs (AMD EPYC).", "HSE06 ΔSCF core-level binding energy from a ground state and a spin-polarised core-hole run (72 atoms, 3×3×3 k-mesh): 32 min on 32 vCPUs (Intel Xeon).", "r²SCAN single point (8 atoms, 243 k-points): 6 s on 4 vCPUs (AMD EPYC).", "r²SCAN ΔSCF core-level binding energy from a ground state and a spin-polarised core-hole run (72 atoms, 3×3×3 k-mesh): 95 s on 16 vCPUs (AMD EPYC).", "Together these used 18 vCPU-hours."]}}